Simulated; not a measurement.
{"formula": "SrRhTeO6", "space_group": "P-31c", "property": "magnetic ground state among collinear orders", "method": {"name": "r²SCAN", "program": "dft", "known_error": "On insulators without a U in our tests, it told rightly whether a magnet has a net moment or is an antiferromagnet in 124 of 135, missed measured ordered moments by 0.4 μB on average, and gave an order to 9 of 22 that really have none. Its competing phases and elements may have used any of our builds. Put on one zero, their energies agreed within 0.13 meV per atom in nine of ten, but about one magnetic run in fifty ended in another state."}, "notes": ["The moments are spins alone, and a site's is that within a sphere whose radius is about 0.4 of its atom's shortest bond. That holds only a third to three quarters of a 4d or 5d ion's spin.", "The values with spin–orbit coupling rest on a further run, with no atom moved and the spins started along c. All the others leave it out.", "The magnetic orders were compared without spin–orbit coupling, which is strong on Rh, and can change which is lowest."], "caution": "Some of these results are doubtful; see the notes after them.", "structure": {"cell": {"a": 5.209, "c": 10.8}, "sites": [["Sr", "2b", 0, 0, 0], ["Rh", "2c", "1/3", "2/3", 0.25], ["Te", "2d", "2/3", "1/3", 0.25], ["O", "12i", 0.0073, 0.3778, 0.6494]], "relaxed_in": "r²SCAN", "starting_structure": "a calculated one from the Alexandria database"}, "values": {"magnetic_order": "ferromagnetic", "kind_of_order_is_decided_in_this_method": false, "net_moment_μB_per_formula_unit": 1.0, "magnetisation_T": 0.092, "site_moments_μB": {"Rh": 0.51, "O": [0.13, 0.03, 0.0]}, "with_spin_orbit": {"sizes_of_spin_moments_μB": {"Rh": 0.51}, "net_spin_moment_μB_per_formula_unit": 0.99}, "without_it_on_the_same_k_points": {"sizes_of_spin_moments_μB": {"Rh": 0.51}, "net_spin_moment_μB_per_formula_unit": 1.0}, "list_of_orders_from_another_structure_or_filling": [{"order": "parallel spins", "energy_meV_per_magnetic_atom": 0}, {"order": "spins opposed in none of the Rh–Rh pairs at 5.18 Å and all at 6.13 Å", "energy_meV_per_magnetic_atom": 0.0}, {"order": "spins opposed in half of the Rh–Rh pairs at 5.18 Å and none at 6.13 Å", "energy_meV_per_magnetic_atom": 2.4}, {"order": "spins opposed in half of the Rh–Rh pairs at 5.18 Å and all at 6.13 Å", "energy_meV_per_magnetic_atom": 2.6}, {"order": "spins opposed in all of the Rh–Rh pairs at 5.18 Å and none at 6.13 Å", "energy_meV_per_magnetic_atom": 5.3}]}, "ground_state": {"method": "r²SCAN", "program": "dft", "energy_above_hull_meV_per_atom": 9}, "notes_on_the_results": {"notes": ["By their coarse meshes of k-points, the list's energies can be several meV off.", "The runs in the list of orders had another structure, spin state or filling of the orbitals than the ground state, so their energies don't measure the coupling of its spins.", "The magnetic order is undecided, since the lowest states are too close to rank with confidence. One of them has opposed spins and no net moment, and the values are for another.", "This is the lowest state found from 15 collinear starts. The list's distances and energies, per Rh, are from rougher runs with fewer k-points, on one structure close to the final one. With the two compared states relaxed and with the full k-points, the best other state lies within 0.1 meV per Rh of it. The gap depends on the order: in r²SCAN and on the same k-points, another state, with opposed spins and no net moment, has a gap that is 0.10 eV wider. In the rougher runs, an opposed order at +2.6 meV per Rh has a gap in r²SCAN that is 0.17 eV wider than parallel spins'. The list leaves out further states, from +5.8 up.", "Parallel spins gain 79 meV per Rh on leaving the crystal's symmetry, under which the electrons share a degenerate level's orbitals equally. That comes from filling some of those orbitals rather than others, together with the distortion, and mostly from the filling if the atoms hardly move.", "A distortion to a lower symmetry strains the crystal by up to 1.5% and shifts atoms by up to 0.04 Å, which is averaged out in the structure that is given. Before that averaging, Rh has 6 O (2 at 1.94 and 4 at 2.02 Å).", "Without a U, the gap in r²SCAN of a compound with moments on an open d shell can be several times too narrow."]}}